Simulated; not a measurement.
{"formula": "CaO2", "space_group": "C2/c", "property": "doping limits", "method": {"name": "r²SCAN supercells of the charged native defects, at one k-point, corrected for their size, and set against HSE06's band edges", "program": "VASP 6.6.1, with our DFT code for the band edges and the permittivity, and pydefect 0.10.1 for the correction", "known_error": "Where two crystals' limits differed by 0.75 eV or more, the one with the lower value had reached the higher measured carrier density in 26 of 26 p-type pairs, mostly against three oxides, and 36 of 47 n-type ones, and in wide gaps the limits can be too hopeful by 0.7 eV or more."}, "notes": ["The limits are from vacancies of Ca and O; the vacancy of a whole O₂ group; interstitial Ca and O; the antisites Ca on O and O on Ca. Net charges are in brackets, with any spin. The elements' usual charges are no guide here, so each is taken with its electrons paired at growing charges of both signs, up to one that is too great for it, and beyond 4 only as far as its ions' full charges lead. One that involves only Ca keeps its usual charge, though. Unpaired electrons are tried where one of those states has a level for them. A listed state needn't be the defect's stable one anywhere in the gap, and at a high charge may include carriers that the host traps beside it. A defect that rebuilds its bonds in a way that wasn't calculated may cost less, which would make a limit too hopeful. No group was calculated as an interstitial. The supercell has 72 atoms, and its images lie 10.4 Å apart. There, at one mean-value k-point, away from Γ, VASP relaxed 60 defect structures with PBEsol, and then, with r²SCAN, each defect's best at each charge that it held. A relaxation stops, often at its first step in the second functional, once it is predicted to gain under 4 meV more in the first or 8 meV in the second, and that gain is counted. One that runs out of steps may have up to 50 meV left. The size correction (after Kumagai and Oba) uses a static permittivity of 8.0 to 10.2 by axis.", "A limit is the Fermi level at which the first of these native defects costs nothing, and says nothing of whether a dopant dissolves or is shallow.", "The remaining notes are on the crystal's structure and ground state.", "The gap in r²SCAN is typically 20 to 30% too narrow, by our tests."], "caution": "Some of these results are doubtful; see the notes after them.", "structure": {"cell": {"a": 7.085, "b": 3.557, "c": 6.691, "beta": 118.87}, "sites": [["Ca", "4e", 0, 0.1578, 0.25], ["O", "8f", 0.1662, 0.3433, 0.0197]], "relaxed_in": "r²SCAN", "starting_structure": "a calculated one from the Open Quantum Materials Database"}, "values": {"host_band_gap_eV": 5.3, "p_type_limit_above_valence_band_eV": null, "n_type_limit_below_conduction_band_eV": 2.72, "growth_for_these_limits": "the one that needs the least gas", "are_only_lower_bounds": true}, "ground_state": {"method": "r²SCAN", "program": "our DFT code", "energy_above_hull_meV_per_atom": 0, "magnetic_order": "none"}, "notes_on_the_results": {"notes": ["Aligned by the mean electrostatic potential, HSE06's valence-band top lies 0.83 eV below r²SCAN's, and its conduction-band bottom 0.81 eV above r²SCAN's, whose gap is 3.67 eV with the supercell's settings. The chemical potentials are bounded by the crystal's competing phases, calculated in our DFT code with r²SCAN at 0 K, and by O₂ at 1000 K and 1 bar, with free energies from CODATA and the NIST-JANAF tables. Any lower form of its own formula is ignored.", "p-type limit: not settled, since a calculation gave no energy for O on Ca (3+), which might pin first. The structures that did settle put it at −0.38 eV or more, counted from the valence-band top into the gap. Only with the Fermi level at that value would the O₂ vacancy (2+) cost nothing. This is with chemical potentials, counted from the elements at 0 K, of −6.39 eV for Ca and −0.04 eV for O, in equilibrium with solid CaO from the Materials Project. By these energies the crystal can't form from O₂ at 1000 K and 1 bar (−1.10 eV for O), so the growth that needs the least of that gas is taken, whether or not it is the best. For p-type doping it is usually the worst.", "In that growth, with the Fermi level at the valence-band top, the formation energies, in the order in which the donors would pin it, are 0.76 eV for the O₂ vacancy (2+), 2.48 eV for O on Ca (4+, spin 2), 2.03 eV for O on Ca (2+, spin 2), 3.00 eV for Ca on O (2+), 3.17 eV for interstitial Ca (2+), 2.49 eV for O on Ca (+, spin 3/2) and 4.52 eV for interstitial Ca (+, spin 1/2). Where a defect costs more at a greater charge, by these energies it never takes that charge with the Fermi level in the gap. Around the O₂ vacancy (2+), its 4 nearest Ca (at first 2.28 to 2.74 Å away) move about 0.25 Å outwards, counted from where the group's middle was.", "n-type limit: 2.72 eV, counted from the conduction-band bottom into the gap. With the Fermi level there, the O vacancy (2−) costs nothing. This is in the same growth.", "In that growth, with the Fermi level at the conduction-band bottom, the formation energies, in the order in which the acceptors would pin it, are −5.43 eV for the O vacancy (2−), −5.23 eV for the Ca vacancy (2−), −10.15 eV for the O vacancy (4−), −5.01 eV for the O₂ vacancy (2−), −7.35 eV for the O vacancy (3−, spin 1/2), −9.76 eV for the O₂ vacancy (4−), −6.97 eV for the O₂ vacancy (3−, spin 1/2), −6.80 eV for O on Ca (3−, spin 1/2), −8.86 eV for O on Ca (4−), −6.53 eV for interstitial O (3−, spin 1/2), −4.06 eV for O on Ca (2−), −7.66 eV for interstitial O (4−), −1.84 eV for the O₂ vacancy (−, spin 1/2), −3.29 eV for interstitial O (2−), −1.63 eV for the Ca vacancy (−, spin 1/2), −1.42 eV for interstitial O (−, spin 1/2), −0.59 eV for O on Ca (−, spin 1/2), −0.16 eV for Ca on O (2−) and 2.51 eV for Ca on O (−, spin 1/2). For Ca on O (4−) there is only a rough estimate from PBEsol, by which it would pin the Fermi level later. Around the O vacancy (2−), its nearest O (at first 1.49 Å away) moves about 0.15 Å inwards, and two O have formed a bond of 1.54 Å.", "HSE06 often falls short in a gap this wide. DD-RSH-CAM, a hybrid whose exact exchange follows the crystal's screening in r²SCAN, puts the band edges 7.7 eV apart, by our DFT code and without spin–orbit coupling. In oxides that is often 0.5 eV or more too wide. With its edges in place of HSE06's, the same defects would give an n-type limit of 3.77 eV. That can't be trusted across so large a difference, but the limits from HSE06 are probably too hopeful.", "The O vacancy (2+), the O vacancy (+), the O₂ vacancy (4+), the O₂ vacancy (+), the O₂ vacancy (3+), interstitial O (2+), interstitial O (+), Ca on O (4+), Ca on O (+) and Ca on O (3+) are left out, since each doesn't hold that charge here, and takes electrons from the valence band or from distant atoms. Whether a defect holds a charge was tested only in PBEsol or r²SCAN, so a state that is left out might be held with the Fermi level between r²SCAN's band edge and HSE06's."]}, "run_times": {"this_property": ["Our DFT code, r²SCAN single point (6 atoms, 144 k-points): 5 s on 4 vCPUs (AMD EPYC).", "Our DFT code, HSE06 single point with band energies (6 atoms, 81 k-points, bands at 5 k-points): 21 s on 16 vCPUs (AMD EPYC).", "Our DFT code, r²SCAN single point with band energies (6 atoms, 256 k-points, bands at 4 k-points): 7 s on 4 vCPUs (AMD EPYC).", "Our DFT code, r²SCAN DFPT Γ-point phonons, permittivity and Born charges with their ground state (6 atoms, 144 k-points, further k-points of its own for the field's response): 11 s on 16 vCPUs (AMD EPYC).", "pydefect, finite-size charge corrections, 92 runs: 2 to 4 s each on 4 vCPUs, summing to 3.8 min.", "Our DFT code, r²SCAN DFPT permittivity and Born charges with their ground state (6 atoms, 144 k-points, further k-points of its own for the field's response): 10 s on 16 vCPUs (AMD EPYC).", "Our DFT code, RPA@r²SCAN dielectric matrix at one q-point with its ground state (6 atoms, 9 k-points, 663 empty bands, 150 eV screening cutoff): 6 s on 4 vCPUs (AMD EPYC).", "Our DFT code, DD-RSH-CAM single point (6 atoms, 81 k-points): 15 s on 16 vCPUs (AMD EPYC).", "Our DFT code, DD-RSH-CAM's screened stand-in single point with band energies (6 atoms, 81 k-points, bands at 5 k-points): 31 s on 16 vCPUs (AMD EPYC).", "Its runs, timed or not, include those on the perfect crystal, and any on an element, but not those behind its hull of competing phases."]}}